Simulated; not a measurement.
{"formula": "Pd9Ga2Sn", "space_group": "P4/mmm", "property": "Mössbauer parameters", "of": {"nucleus": "119Sn"}, "method": {"name": "r²SCAN", "program": "dft", "known_error": "In our tests its isomer shifts missed 27 measured ones by 0.12 mm/s on average, and its splittings were typically a quarter off, and too large for tin(II)."}, "notes": ["The parameters are for atoms at rest. Velocities are for the γ ray of 23.87 keV. The splitting has the sign of eQVzz, for the excited level's tabulated quadrupole moment Q of −132 mb (Stone, IAEA, INDC(NDS)-0833, 2021).", "The isomer shift is against CaSnO₃ or SnO₂, from the density at the nucleus by a straight line that is fitted to the measured shifts of 27 sites. How well it ranks similar crystals hasn't been tested.", "Spin–orbit coupling is left out, which can move the gradients at and beside Sn. In our tests it moved some heavy elements' by next to nothing, and Bi's in Bi₂Se₃ by over half."], "values": {"sites": {"Sn": {"isomer_shift_mm_per_s": 1.66, "quadrupole_splitting_mm_per_s": -0.05, "Vzz_1e21_V_per_m2": 0.62, "asymmetry": 0, "Vzz_axis": "along c"}}}, "structure": {"cell": {"a": 3.939, "c": 11.695}, "sites": [["Pd", "1a", 0, 0, 0], ["Pd", "2e", 0, 0.5, 0.5], ["Pd", "2g", 0, 0, 0.3369], ["Pd", "4i", 0, 0.5, 0.1744], ["Ga", "2h", 0.5, 0.5, 0.3386], ["Sn", "1c", 0.5, 0.5, 0]], "relaxed_in": "r²SCAN", "starting_structure": "a calculated one from the Alexandria database"}, "ground_state": {"method": "r²SCAN", "program": "dft", "energy_above_hull_meV_per_atom": 47, "magnetic_order": "none"}, "notes_on_the_results": {"notes": ["By Löwdin's projections, Sn's valence shell holds 1.39 s and 2.48 p electrons, of which the p orbital along the axis of Vzz holds 0.82 electrons, and the two across it 0.83 each on average. These counts move charge from anions to cations, so they compare only between sites with like neighbours, and to about 0.03 electron. In our tests an imbalance of under 0.2 electron followed the gradient poorly. In a few test crystals an s electron was worth about +3.6 mm/s of shift, and a p electron −0.4."]}, "run_times": {"this_property": ["r²SCAN single point with electric field gradients (12 atoms, 1,014 k-points): 8 s on 16 vCPUs (AMD EPYC).", "r²SCAN single point with electric field gradients (12 atoms, 486 k-points): 34 s on 4 vCPUs (Intel Xeon).", "r²SCAN single point (12 atoms, 486 k-points): 34 s on 4 vCPUs (AMD EPYC).", "Together these used 6.7 vCPU-minutes."]}}